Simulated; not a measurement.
{"formula": "Cr2SnTeO8", "space_group": "Cmmm", "property": "band gap and magnetic moments under pressure", "method": {"name": "r²SCAN+U (U = 1 eV on Cr), from cells of slightly less and more volume with the shape and atoms relaxed, at 0 K", "program": "dft", "known_error": "In our tests of r²SCAN on nine mostly stiff crystals without moments, the gap's dE/d ln V was on average 1.0 eV from the measured one and its dE/dP 7 meV per GPa, though a soft crystal's error per GPa can be many times that, and those tests say nothing of a magnet's slopes."}, "notes": ["The slopes leave out spin–orbit coupling, which can change them.", "The remaining notes are on the crystal's structure and ground state.", "In our tests on oxides, the gap in r²SCAN with a U missed measured ones by 0.5 eV on average, and was about as often too wide as too narrow.", "r²SCAN+U can choose the wrong magnetic order, or give one to a crystal that really has none."], "structure": {"cell": {"a": 6.409, "b": 6.563, "c": 6.199}, "sites": [["Cr", "4k", 0, 0, 0.2492], ["Sn", "2b", 0.5, 0, 0], ["Te", "2c", 0.5, 0, 0.5], ["O", "4g", 0.1885, 0, 0], ["O", "4h", 0.2008, 0, 0.5], ["O", "8n", 0, 0.3051, 0.2651]], "relaxed_in": "r²SCAN+U (U = 1 eV on Cr)", "starting_structure": "a calculated one from the Alexandria database"}, "values": {"gap_slope_with_pressure_meV_per_GPa": 15.7, "gap_slope_with_log_volume_eV": -3.32, "least_direct_gap_slope_with_log_volume_eV": -3.3, "log_moment_slope_with_log_volume": 0.15, "hydrostatic_bulk_modulus_GPa": 212}, "ground_state": {"method": "r²SCAN+U", "program": "dft", "energy_above_hull_meV_per_atom": 44, "band_gap_eV": 1.44, "band_gap_with_spin_orbit_eV": 1.44, "magnetic_order": "antiferromagnetic"}, "notes_on_the_results": {"notes": ["With 2% less and more volume (steps of 0.02 in ln V), and the shape and atoms relaxed, in the same magnetic order, the pressure changes by +4.45 and −4.02 GPa, which is a bulk modulus of 212 GPa. Each 1% of volume changes a by 0.34%, b by 0.45% and c by 0.21%.", "The r²SCAN+U gap changes by +68 meV when squeezed and by −65 meV when stretched, so dE/d ln V is −3.32 eV and dE/dP is 15.7 meV per GPa.", "The least direct gap changes by +68 meV when squeezed and by −64 meV when stretched, so its dE/d ln V is −3.30 eV and its dE/dP is 15.6 meV per GPa.", "The integral of the spin density's size, which is 0.52 μB per atom, changes by −0.30% when squeezed and by +0.32% when stretched, so d ln m/d ln V is 0.15."]}, "run_times": {"this_property": ["r²SCAN+U relaxation in a fixed cell, 7 runs (24 atoms, 144 k-points, spin-polarised): from 19 s (1 step) to 47 s (4 steps) on 16 vCPUs (AMD EPYC), summing to 3.9 min.", "r²SCAN+U single point with band energies, 3 runs (24 atoms, 144 k-points, bands at 41 k-points, spin-polarised): 26 to 31 s each on 16 vCPUs (AMD EPYC), summing to 83 s.", "Together these used 85 vCPU-minutes."]}}